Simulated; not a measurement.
{"formula": "Eu2CdTl", "space_group": "Fm-3m", "property": "magnetic ground state among collinear orders", "method": {"name": "r²SCAN", "program": "dft", "known_error": "On compounds whose moments are Eu's in our tests, it told rightly whether a magnet has a net moment or is an antiferromagnet in 40 of 65, gave a net moment to 25 of the 51 antiferromagnets, and gave moments to all 6 that have no magnetic order. Its competing phases and elements may have used any of our builds. Put on one zero, their energies agreed within 0.13 meV per atom in nine of ten, but about one magnetic run in fifty ended in another state."}, "notes": ["The moments are spins alone, and a site's is that within a sphere whose radius is about 0.4 of its atom's shortest bond.", "The values with spin–orbit coupling rest on a further run, with no atom moved and the spins started along c. All the others leave it out.", "r²SCAN puts Eu's filled 4f levels too high, which narrows the gap of a compound of divalent Eu or closes it, and its volume can be 5% too small.", "r²SCAN can choose the wrong magnetic order in a metal."], "caution": "Some of these results are doubtful; see the notes after them.", "values": {"magnetic_order": "antiferromagnetic", "kind_of_order_is_decided_in_this_method": true, "net_moment_μB_per_formula_unit": 0.0, "site_moments_μB": {"Eu": [6.95, -6.95]}, "with_spin_orbit": {"sizes_of_spin_moments_μB": {"Eu": 6.9}}, "without_it_on_the_same_k_points": {"sizes_of_spin_moments_μB": {"Eu": 6.94}}, "list_of_orders": [{"order": "the ground state's order (spins opposed in 2/3 of the Eu–Eu pairs at 3.94 Å)", "energy_meV_per_magnetic_atom": -42}, {"order": "spins opposed in half of the Eu–Eu pairs at 3.94 Å", "energy_meV_per_magnetic_atom": -22}, {"order": "spins opposed in 1/3 of the Eu–Eu pairs at 3.94 Å", "energy_meV_per_magnetic_atom": -10.6}, {"order": "parallel spins", "energy_meV_per_magnetic_atom": 0}, {"order": "spins opposed in all of the Eu–Eu pairs at 3.94 Å", "energy_meV_per_magnetic_atom": 2.0}]}, "structure": {"cell": {"a": 7.862}, "sites": [["Eu", "8c", 0.25, 0.25, 0.25], ["Cd", "4a", 0, 0, 0], ["Tl", "4b", 0.5, 0.5, 0.5]], "relaxed_in": "r²SCAN", "starting_structure": "a calculated one from the Materials Project"}, "ground_state": {"method": "r²SCAN", "program": "dft", "energy_above_hull_meV_per_atom": 0}, "notes_on_the_results": {"notes": ["By their coarse meshes of k-points, the list's energies can be several meV off.", "Spins are opposed in 2/3 of the Eu–Eu pairs at 3.93 Å and in 2/3 at 5.56 Å. The spins form alternating (110) layers, 2.8 Å apart.", "This is the lowest state found from six collinear starts. The list's distances and energies, per Eu, are from rougher runs with fewer k-points, on the structure relaxed from parallel spins. With the two compared states relaxed and with the full k-points, this state lies 42 meV per Eu below parallel spins.", "In its magnetic order, a distortion strains the crystal by up to 1.0%, which is averaged out in the structure that is given."]}}